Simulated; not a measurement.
{"formula": "Bi2O3", "space_group": "P2_1/c", "property": "point defect", "of": {"defect": "Mg on Bi's site", "site": ["Bi", "4e", 0.0239, 0.1822, 0.3624]}, "method": {"name": "r²SCAN supercell at one k-point, searched from several starting structures in PBEsol, corrected for its size, and set against HSE06's band edges", "program": "VASP 6.6.1, with our DFT code for the band edges and the permittivity, and pydefect 0.10.1 for the correction", "known_error": "Twenty-four acceptors' levels were 0.26 eV from measured ones on average, and mostly too deep; formation energies were 0.5 eV off for Schottky and Frenkel pairs, nearly all in halides, and a like calculation of neutral oxygen vacancies was 0.8 eV off."}, "notes": ["The remaining notes are on the crystal's structure and ground state.", "With spin–orbit coupling a gap in r²SCAN is usually too narrow, so it needn't be nearer the real one than the gap without."], "caution": "Some of these results are doubtful; see the notes after them.", "structure": {"cell": {"a": 5.869, "b": 8.224, "c": 7.514, "beta": 112.92}, "sites": [["Bi", "4e", 0.0239, 0.1822, 0.3624], ["Bi", "4e", 0.4588, 0.5418, 0.723], ["O", "4e", 0.2321, 0.5287, 0.991], ["O", "4e", 0.265, 0.5478, 0.373], ["O", "4e", 0.2771, 0.1964, 0.2086]], "relaxed_in": "r²SCAN", "starting_structure": "a measured one from the Crystallography Open Database"}, "values": {"host_band_gap_eV": 3.37, "stable_charges": [1, -1], "further_charges_may_be_stable": true, "transition_levels": [{"charges": "+1/-1", "above_valence_band_eV": 0.6, "below_conduction_band_eV": 2.77}], "formation_energy_with_fermi_level_at_valence_band_top_eV": {"+1": 1.34, "-1": 2.53}, "formation_energy_with_fermi_level_in_mid_gap_eV": 0.85, "growth_for_these_energies": {"favours_the_defect": "most", "chemical_potentials_from_elements_at_0_K_eV": {"Mg": -4.85, "Bi": -1.56}, "in_equilibrium_with": ["O₂ gas at 1000 K and 1 bar", "solid MgO from the Materials Project"]}}, "ground_state": {"method": "r²SCAN", "program": "our DFT code", "energy_above_hull_meV_per_atom": 0, "magnetic_order": "none"}, "notes_on_the_results": {"notes": ["Charges from +1 to −1 were calculated, in a supercell of 60 atoms whose images lie 10.1 Å apart. There, at one mean-value k-point, away from Γ, VASP relaxed eight defect structures with PBEsol, and then, with r²SCAN, the best at each charge that the defect held. A relaxation stops, often at its first step in the second functional, once it is predicted to gain under 4 meV more in the first or 8 meV in the second, and that gain is counted. One that runs out of steps may have up to 50 meV left. The size correction (after Kumagai and Oba) uses a static permittivity of 22 to 42 by axis. Of two sites it is on the one that is lowest at a charge of −1, by 0.06 eV in PBEsol. Its other charges were started only there, and on another site its levels may differ.", "Aligned by the mean electrostatic potential, HSE06's valence-band top lies 0.45 eV below r²SCAN's, and its conduction-band bottom 0.18 eV above r²SCAN's, whose gap is 2.74 eV with the supercell's settings. These values leave out spin–orbit coupling, which narrows the ground state's gap by 0.28 eV. Unless it is said below, a deep level stays put while those edges move, so its depth changes by that edge's shift.", "The level (+1/−1) is where those two charges cross, but the charge 0 may be stable between them, since the search for a trapped hole found only one that has at most a quarter of its orbital on any one atom, and whose depth this method can't give. Such a carrier can still be a small polaron that one atom shares with its neighbours. By r²SCAN or r²SCAN+rVV10, with the self-interaction taken out, most that we examined had over two thirds of their orbital on seven atoms. The charge of +1 may not be stable at all, since the state at a charge of 0 may lie lower.", "At a charge of −1, it has 5 O at 2.00 to 2.31 Å, where Bi had 4 O at 2.12 to 2.52 Å, and lies 0.3 Å off the site. At a charge of +1, it has 5 O at 2.04 to 2.31 Å, where Bi had 4 O at 2.12 to 2.52 Å, and lies 0.4 Å off the site.", "These further numbers aren't settled. A state at a charge of 0 isn't counted, since a carrier might trap itself more deeply. If it is counted, then by r²SCAN's own states, at +1, 0 and −1, (0/−1) lies 0.04 eV inside the valence band. A carrier in a wide orbital is counted from its band edge there, and moves with it from r²SCAN to HSE06. The energy of a hole in a wide orbital depends on the cell. At its one k-point, the perfect crystal's highest filled level lies 0.23 eV below the valence-band top. At a charge of 0 the search for a trapped hole found one that is bound by 0.40 eV, but only 23% of it lies on its leading atom. The distortion that traps the hole costs 0.73 eV, so that its light would peak at 2.24 eV.", "O₂ is taken as no richer than at 1000 K and 1 bar, and all else is at 0 K. With the Fermi level less than 0.84 eV below the conduction-band bottom its energy is below zero, so it would form until it had pushed the Fermi level back.", "Places off the site weren't searched at a charge of −1, and so small an ion may lie lower at one. This Mg has no valence electron left to give once the defect's charge is −1, so at +1 the further holes are on the host's atoms, some of which may have formed a new bond. Only the nearest neighbours are listed, so longer bonds may be left out. In such a compound of Bi, HSE06's gap may be too wide as well as too narrow, and the levels' depths err with it. The edges' error also passes into the formation energies of charged states, and of those with a shallow or localised carrier.", "The remaining notes are on the crystal's structure and ground state.", "Without spin–orbit coupling, a wide gap in r²SCAN of an oxide of Bi is typically within about 10% of the measured edge of absorption."]}, "run_times": {"this_property": ["Our DFT code, r²SCAN single point (20 atoms, 36 k-points): 8 s on 4 vCPUs (Intel Xeon).", "Our DFT code, HSE06 single point with band energies (20 atoms, 36 k-points, bands at 4 k-points): 87 s on 16 vCPUs (AMD EPYC).", "Our DFT code, r²SCAN single point with band energies (20 atoms, 60 k-points, bands at 4 k-points): 14 s on 4 vCPUs (Intel Xeon).", "Our DFT code, r²SCAN DFPT Γ-point phonons, permittivity and Born charges with their ground state (20 atoms, 48 k-points, 48-point k-mesh for the density and further k-points of its own for the field's response): 55 s on 16 vCPUs (AMD EPYC).", "pydefect, finite-size charge corrections, 15 runs: 2 to 4 s each on 4 vCPUs (AMD EPYC), summing to 45 s.", "Its runs, timed or not, include those on the perfect crystal, and any on an element, but not those behind its hull of competing phases."]}}